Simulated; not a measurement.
{"formula": "Mn12O7F17", "space_group": "P1", "property": "effective masses", "method": {"name": "r²SCAN+U without spin–orbit coupling or phonons, as the bare bands' conductivity masses, averaged over each edge's carriers at 300 K", "program": "The DFT code and BoltzTraP2 26.3.1"}, "notes": ["A carrier's mass is the harmonic mean over directions.", "The distance to the next band is the least at one k-point, among the states within 0.1 eV of the edge.", "The moments are held in their order, which a real crystal may have lost at 300 K. Another order, even of nearly the same energy, can halve or double a heavy mass.", "Values are capped at 50 mₑ. A heavier mass is only rough, and the interpolation's noise can make it far too light.", "These masses can depend strongly on the U, and with the same U two codes differed by a quarter in one of our tests. Real carriers in such a crystal may hop as small polarons, which are left out.", "The remaining notes are on the crystal's structure and ground state.", "In our tests on five chlorides and bromides, the gap in r²SCAN with a U was up to 1.5 eV too narrow. We have tested no fluoride, whose gap may be several eV too narrow.", "r²SCAN+U can choose the wrong magnetic order, or give one to a crystal that really has none."], "caution": "Some of these results are doubtful; see the notes after them.", "structure": {"cell": {"a": 4.737, "b": 5.645, "c": 15.68, "alpha": 89.37, "beta": 89.47, "gamma": 84.47}, "sites": [["Mn", "1a", 0, 0, 0], ["Mn", "1a", 0.0083, 0.0064, 0.6654], ["Mn", "1a", 0.0205, 0.0142, 0.3274], ["Mn", "1a", 0.4704, 0.8363, 0.1587], ["Mn", "1a", 0.4914, 0.8413, 0.8196], ["Mn", "1a", 0.5034, 0.8493, 0.4838], ["Mn", "1a", 0.5091, 0.5069, 0.6623], ["Mn", "1a", 0.5036, 0.517, 0.3268], ["Mn", "1a", 0.5071, 0.5047, -0.0001], ["Mn", "1a", 0.9961, 0.3423, 0.8436], ["Mn", "1a", 0.993, 0.3087, 0.1765], ["Mn", "1a", 1.0007, 0.3478, 0.5072], ["O", "1a", 0.2163, 0.0575, 0.2244], ["O", "1a", 0.2797, 0.7701, 0.71], ["O", "1a", 0.281, 0.7744, 0.376], ["O", "1a", 0.2811, 0.7733, 0.0481], ["O", "1a", 0.7838, 0.2739, 0.6178], ["O", "1a", 0.7752, 0.2793, 0.2784], ["O", "1a", 0.7771, 0.2667, 0.9532], ["F", "1a", 0.2347, 0.2778, 0.0696], ["F", "1a", 0.2485, 0.0552, 0.5636], ["F", "1a", 0.247, 0.0513, 0.901], ["F", "1a", 0.2666, 0.2666, 0.7315], ["F", "1a", 0.276, 0.2786, 0.3969], ["F", "1a", 0.2763, 0.5468, 0.221], ["F", "1a", 0.3061, 0.5487, 0.8887], ["F", "1a", 0.3177, 0.5495, 0.552], ["F", "1a", 0.7312, 0.7737, 0.2643], ["F", "1a", 0.7427, 0.5506, 0.7643], ["F", "1a", 0.7356, 0.5331, 0.1111], ["F", "1a", 0.7507, 0.5576, 0.4281], ["F", "1a", 0.7594, 0.7595, 0.9345], ["F", "1a", 0.7677, 0.7727, 0.5973], ["F", "1a", 0.7826, 0.0344, 0.1058], ["F", "1a", 0.8153, 0.043, 0.7774], ["F", "1a", 0.8218, 0.0517, 0.4375]], "relaxed_in": "r²SCAN+U (U = 1.7 eV on Mn)", "starting_structure": "a calculated one from the Materials Project"}, "values": {"electron_mass_mₑ": 5.2, "electron_masses_by_direction_mₑ": {"at 11° from [1−10]": 2.6, "at 11° from the normal to the ab plane": 5.1, "at 10° from [110]": "over 50"}, "electron_density_of_states_mass_mₑ": 5.8, "effective_density_of_conduction_states_at_300_K_per_cm3": 3.5e+20, "distance_to_the_next_conduction_band_of_its_spin_eV": 0.12, "hole_mass_mₑ": 2.3, "hole_masses_by_direction_mₑ": {"along [1−10]": 0.78, "at 10° from [110]": "over 50", "along c": "over 50"}, "hole_density_of_states_mass_mₑ": 4.6, "effective_density_of_valence_states_at_300_K_per_cm3": 2.4e+20, "distance_to_the_next_valence_band_of_its_spin_eV": 0.27}, "ground_state": {"method": "r²SCAN+U", "program": "dft", "energy_above_hull_meV_per_atom": 52, "magnetic_order": "antiferromagnetic"}, "notes_on_the_results": {"notes": ["Electrons: 2.62 mₑ at 11° from [1−10], 5.14 at 11° from the normal to the ab plane and 1200 at 10° from [110], with a harmonic mean of 5.20. Their density-of-states mass, with all bands and valleys, is 5.77 mₑ. At the edge's own wavevector, the next band of its spin lies 0.27 eV higher. Among the states within 0.1 eV of the edge, that vertical distance falls to about 0.12 eV.", "Holes: 0.78 mₑ along [1−10], 100 at 10° from [110] and 1100 along c, with a harmonic mean of 2.32. Their density-of-states mass, with all bands and valleys, is 4.56 mₑ. At the edge's own wavevector, the next band of its spin lies 0.42 eV lower. Among the states within 0.1 eV of the edge, that vertical distance falls to about 0.27 eV.", "The gap of these bands, 0.49 eV, is well under HSE06's, 1.19, but HSE06 can overstate the gaps of such compounds, so either may be the nearer.", "The real crystal may be a metal, without these band edges.", "The magnetic cell is twice as large as the crystal's primitive cell. That folds the bands, so the next band can be the same one, brought from another wavevector."], "on_the_method": {"known_error": "We have no test on magnets or on bands as narrow as its electrons', whose masses depend strongly on the functional and the U, and whose real carriers often hop as small polarons."}}, "run_times": {"this_property": ["r²SCAN+U single point with band energies, 9 runs (72 atoms, 48 k-points, spin-polarised): from 5.5 min (bands at 38 k-points) to 40 min (bands at 146 k-points) on 16 vCPUs, summing to 2.1 h.", "BoltzTraP2, band interpolation and Boltzmann transport (72 atoms, 14 bands, 554 irreducible k-points): 4 s on 4 vCPUs (Intel Xeon).", "Together these used 33 vCPU-hours."]}}